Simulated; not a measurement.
{"formula": "Sr10MgRu4O20", "space_group": "I4/m", "property": "altermagnetism and spin splitting", "method": {"name": "r²SCAN", "program": "dft", "known_error": "Its classing of a given order agreed with a second analysis for all 137 antiferromagnets in our tests, and r²SCAN overstated the largest splitting by 40% in the one metal that we set against photoemission (Yang et al., arXiv:2405.12575)."}, "notes": ["These values belong to the calculated collinear order, which may well not be the real one, and another order would have others.", "But for a few atoms, the crystal's cell is nearly 5 copies of a smaller one. The smaller cell's bands and phonon branches are folded into this one's zone, so a gap may be direct, or a state or mode lie at Γ, only by that folding.", "The remaining notes are on the crystal's structure and ground state.", "r²SCAN can choose the wrong magnetic order, or give one to a crystal that really has none."], "caution": "Some of these results are doubtful; see the notes after them.", "structure": {"cell": {"a": 8.677, "c": 12.734}, "sites": [["Sr", "4e", 0, 0, 0.3535], ["Sr", "16i", 0.0971, 0.2926, 0.1468], ["Mg", "2a", 0, 0, 0], ["Ru", "8h", 0.199, 0.6006, 0], ["O", "4c", 0, 0.5, 0], ["O", "4e", 0, 0, 0.1662], ["O", "8h", 0.1009, 0.7923, 0], ["O", "8h", 0.2988, 0.3991, 0], ["O", "16i", 0.1016, 0.2988, 0.3399]], "relaxed_in": "r²SCAN", "starting_structure": "a guess, made by putting other elements into another crystal's structure, and relaxing or resizing it with learned potentials"}, "values": {"is_altermagnet": true, "largest_spin_moment_within_a_sphere_μB": 1.16, "wave_type": "d", "mean_splitting_in_the_top_1_eV_of_filled_states_eV": 0.038, "mean_splitting_in_the_bottom_1_eV_of_empty_states_eV": 0.03, "largest_splitting_in_those_filled_states_eV": 0.161, "is_clearly_below_other_sorts_of_order": false, "best_other_order_less_best_altermagnet_meV_per_magnetic_atom": -0.3}, "ground_state": {"method": "r²SCAN", "program": "dft", "energy_above_hull_meV_per_atom": 0, "magnetic_order": "antiferromagnetic"}, "notes_on_the_results": {"notes": ["In the calculated order, spins are parallel out to 3.87 Å, and opposed in all of the Ru–Ru pairs at 3.89 Å and in all at 5.48 Å. The real crystal's pattern can be another.", "It is an altermagnet, of d-wave type. No translation or inversion takes one spin's atoms to the other's, but a fourfold rotation does. So the two spins' bands are split, with a sign that changes across two surfaces through Γ. Of the orders that were searched, the best that isn't an altermagnet lies within 1 meV per Ru of it, which is too close to rank. That compares the best order of each sort on the structure and k-points of the search's rougher runs, and so leaves out what each gains by relaxing. An order that alternates from cell to cell is no altermagnet. For each of the 3 distinct ways to double the cell, the one that is most like this order was also run, with no atom moved from this order's own relaxed structure. The lowest of those, which alternates across the (001) planes, lies within 1 meV per Ru of it, which is too close to rank. The energy that is given for the best other order counts the lowest of the doubled cells too.", "The splittings leave out spin–orbit coupling, and are between each band and the same band of the other spin at its k-point. A mean splitting is over a mesh of 251 k-points that is skewed to keep off the planes where symmetry allows no splitting. The largest splitting found in the top 1 eV of the filled states is 0.16 eV, between −1.00 and −0.84 eV from the valence top, at a point near k = (0.27, 0.22, 0.02). Bands are paired in order of energy, which understates a splitting where they cross. Here k is in the reciprocal axes of the conventional cell.", "The remaining notes are on the crystal's structure and ground state.", "Against the structure on which the magnetic orders were first compared, the lowest one's relaxation strains the crystal by up to 1.1%.", "Without a U, the gap in r²SCAN of a compound with moments on an open d shell can be several times too narrow.", "The ground state leaves out spin–orbit coupling, which is strong on Ru, and can change or remove the moments, and with them the order and any gap."]}, "run_times": {"this_property": ["r²SCAN single point with band energies (35 atoms, 75 k-points, bands at 125 k-points, spin-polarised): 85 s on 16 vCPUs (AMD EPYC).", "r²SCAN single point, 4 runs (spin-polarised): from 29 s (35 atoms, 4×4×4 k-mesh) to 2.8 min (70 atoms, 32 k-points) on 16 vCPUs (AMD EPYC), summing to 5.0 min.", "Together these used 1.7 vCPU-hours."]}}